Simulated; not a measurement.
{"material": "amorphous Ag₆Te₈₇Se₇", "family": "selector and phase-change alloys", "design": {"base": "Te", "second": "Ag", "second_percent": 6, "third": "Se", "third_percent": 7, "fourth": null, "fourth_percent": 0}, "nominal_atomic_percent": {"Ag": 6.0, "Se": 7.0, "Te": 87.0}, "method": "One cell of this glass, which learned potentials quenched from the melt and DFT then relaxed. One cell's values scatter about the glass's. The melts were cooled under a load, which was chosen to bring six trial glasses near their measured densities. So fast a quench leaves more disorder than a real glass has, and the composition may really crystallise or unmix. VASP then calculated the cells in r²SCAN+rVV10 at one k-point, without spin. A cell counts as relaxed if no force is over 0.15 eV/Å. A learned potential proposes how the ions follow a strain or a field, and directions in which it slides are pinned. That can leave one cell's modulus a fifth too high. The moduli are Voigt's averages, an upper bound. Neighbours are counted within 0.4 Å of the sum of their covalent radii but not across four-membered rings, and their means are over the atoms. The mean bond length averages each kind of bond's median. The formation energy is from the elements' crystals and molecules, whose runs had their own cutoff and k-meshes, with no correction. The electrons' responses are plain r²SCAN's. The spectrum is of independent electrons on a finer mesh, with the empty bands raised by HSE06's shift. Tauc's line is fitted where α is 100,000 to 400,000 per cm. The index is at 1550 nm, from that spectrum alone. The index leaves out the defects' absorption, below the Tauc gap or under 0.25 eV in r²SCAN. A nearly gapless cell's index can be a fifth from the others'.", "check_against_measurements": {"summary": "Against measurements on chalcogenide films and glasses, this method's mean error, and its root-mean-square error in a change, were: density 3% low and 4% (32 cases, and 1 with no value); Young's modulus 14% low and 20% (32 cases); index 7% high and 11% (18 cases); dielectric constant κ 4% high and 24% (8 cases, and 2 with no value); Tauc gap 22% low and 29% (27 cases). Over amorphous materials of all sorts, they were 1% high and 2% for 50 bond lengths, and 1% high and 13% for 53 coordination numbers. Between like materials the Tauc gap did no better than predicting no change. There were too few cases to judge dielectric constant κ. No formation energy or thermal conductivity was compared.", "properties": {"density": {"bar": "met", "least_change_taken_as_resolved": "10%"}, "Young's modulus": {"bar": "missed, with an error in a change of 20%, against a bar of 13% and 44% for predicting no change", "least_change_taken_as_resolved": "22%"}, "refractive index": {"bar": "missed, with an error in a change of 11%, against a bar of 3.5% and 22% for predicting no change", "least_change_taken_as_resolved": "13%"}, "mean bond length": {"bar": "missed, with an error in a change of 2.7% among films, against a bar of 2% and 22% for predicting no change", "least_change_taken_as_resolved": "4%"}, "mean coordination number": {"bar": "missed, with an error in a change of 13% (15% among films), against a bar of 10% and 69% for predicting no change", "least_change_taken_as_resolved": "17%"}}, "failed": {"Tauc gap, between like materials": "an error in a change of 29%, against a bar of 9% and 24% for predicting no change"}}, "atoms_in_the_cell": {"Ag": 6, "Se": 7, "Te": 87}, "density_g_per_cm3": 5.911, "youngs_modulus_gpa": 17.301, "mean_coordination": 2.66, "mean_bond_length_angstrom": 2.845, "formation_energy_ev_per_atom": 0.115, "bulk_modulus_gpa": 18.747, "shear_modulus_gpa": 6.426, "failures": [], "structure_from_the_learned_potential": {"cubic_cell_side_angstrom": 14.85, "positions_angstrom": {"Ag": [[11.599, 12.83, 13.184], [2.823, 3.808, 13.252], [2.846, 6.354, 5.97], [2.065, 11.523, 10.2], [8.736, 3.153, 0.623], [6.592, 5.905, 9.582]], "Se": [[2.067, 2.125, 9.443], [4.494, 11.392, 1.645], [5.421, 5.808, 5.297], [8.802, 0.625, 12.275], [6.317, 12.659, 11.905], [6.788, 7.94, 13.194], [14.508, 2.942, 5.935]], "Te": [[1.43, 5.086, 11.157], [0.725, 9.042, 13.064], [3.231, 2.442, 5.967], [13.705, 5.973, 3.408], [5.81, 0.965, 8.4], [5.869, 12.093, 7.187], [9.124, 12.324, 2.177], [3.237, 7.975, 14.698], [11.54, 8.45, 13.378], [5.327, 11.581, 4.228], [14.617, 6.269, 13.066], [4.454, 3.134, 9.495], [13.702, 13.634, 11.606], [1.81, 13.58, 4.672], [8.545, 9.019, 4.486], [0.45, 11.478, 8.013], [0.793, 9.66, 4.214], [2.626, 7.779, 10.629], [2.426, 0.283, 11.189], [8.301, 13.75, 10.48], [10.026, 11.469, 11.198], [4.049, 4.945, 2.459], [8.909, 5.145, 13.445], [11.745, 3.422, 8.68], [10.947, 11.352, 4.193], [2.84, 7.869, 3.526], [2.217, 12.562, 1.953], [8.955, 4.882, 2.954], [14.227, 8.369, 9.232], [5.005, 5.998, 13.211], [8.441, 8.88, 7.638], [6.829, 4.145, 11.726], [13.495, 10.133, 11.377], [9.258, 14.694, 6.555], [4.664, 1.802, 12.993], [2.753, 11.338, 6.143], [14.804, 0.464, 2.459], [1.976, 5.377, 0.551], [0.212, 6.878, 6.594], [12.736, 4.917, 0.998], [12.467, 9.313, 5.831], [4.484, 10.07, 10.392], [2.044, 11.772, 12.973], [9.382, 13.995, 14.488], [12.077, 3.454, 5.02], [7.079, 6.444, 1.684], [8.176, 8.998, 1.625], [14.417, 8.363, 2.04], [13.375, 12.686, 3.817], [11.511, 10.684, 0.234], [6.1, 2.319, 0.67], [12.622, 5.019, 10.944], [10.529, 0.99, 3.44], [6.659, 2.579, 3.968], [4.007, 6.518, 8.547], [0.198, 2.216, 13.641], [11.019, 7.429, 4.347], [7.472, 8.347, 10.705], [7.946, 11.516, 13.525], [0.468, 14.272, 7.437], [5.431, 8.613, 4.484], [7.423, 5.614, 6.903], [11.288, 5.563, 6.77], [8.0, 14.664, 3.433], [3.233, 14.703, 14.684], [4.863, 9.202, 7.71], [14.301, 14.273, 14.532], [4.416, 10.395, 13.436], [9.999, 6.931, 10.73], [4.146, 13.694, 9.548], [10.715, 6.799, 0.724], [10.942, 1.53, 0.742], [11.292, 8.42, 8.507], [11.619, 12.054, 8.813], [8.069, 2.737, 6.687], [5.775, 14.399, 1.12], [9.172, 2.823, 9.457], [1.881, 4.005, 4.095], [11.079, 3.512, 12.724], [4.554, 0.718, 4.305], [2.14, 1.918, 1.541], [10.787, 14.778, 8.952], [8.628, 11.735, 7.46], [13.554, 1.576, 11.32], [14.081, 11.452, 0.873], [12.911, 14.321, 6.094], [0.185, 4.458, 7.985]]}}, "structure_relaxed_by_dft": {"cubic_cell_side_angstrom": 15.119, "positions_angstrom": {"Ag": [[11.734, 12.956, 13.277], [2.863, 3.762, 13.531], [3.052, 6.65, 6.205], [0.956, 11.982, 10.903], [9.025, 3.236, 0.589], [6.552, 5.943, 9.886]], "Se": [[2.198, 2.081, 9.703], [4.554, 11.573, 1.769], [5.495, 5.952, 5.508], [8.813, 0.474, 12.39], [6.603, 12.526, 11.913], [6.795, 8.0, 13.22], [14.598, 2.978, 5.933]], "Te": [[1.482, 5.062, 11.361], [0.695, 8.948, 13.344], [3.162, 2.4, 5.984], [13.823, 6.093, 3.42], [5.981, 0.929, 8.602], [6.04, 12.337, 7.295], [9.481, 12.457, 2.071], [3.31, 7.989, 14.845], [11.493, 8.664, 13.57], [5.462, 11.798, 4.41], [14.995, 6.206, 13.429], [4.561, 3.079, 9.659], [13.99, 13.975, 12.023], [1.871, 13.822, 4.765], [8.698, 9.243, 4.595], [0.436, 11.809, 8.114], [0.893, 9.822, 4.311], [2.372, 7.807, 10.901], [2.61, 0.215, 11.438], [8.48, 13.84, 10.549], [10.385, 11.728, 11.134], [4.329, 5.179, 2.596], [9.016, 5.228, 13.682], [12.016, 3.654, 8.928], [11.26, 11.493, 4.137], [3.062, 8.123, 3.739], [2.335, 12.826, 2.033], [8.934, 5.059, 2.768], [14.549, 8.587, 9.231], [5.117, 5.968, 13.287], [8.752, 9.175, 7.747], [7.013, 4.105, 11.946], [13.837, 10.2, 11.47], [9.565, 15.035, 6.563], [4.801, 1.804, 13.375], [2.746, 11.586, 6.316], [0.188, 0.577, 2.59], [2.207, 5.47, 0.632], [0.38, 6.901, 6.612], [12.804, 5.177, 0.944], [12.622, 9.503, 5.988], [3.608, 10.554, 10.586], [2.072, 11.927, 13.518], [9.487, 14.135, 14.532], [12.083, 3.532, 5.243], [7.063, 6.731, 1.613], [8.134, 9.349, 1.806], [14.811, 8.423, 2.206], [13.637, 12.976, 3.805], [11.914, 10.975, 0.118], [6.364, 2.229, 0.685], [12.811, 5.15, 11.24], [10.779, 0.888, 3.32], [6.852, 2.53, 4.104], [3.978, 6.766, 8.849], [0.245, 2.315, 14.084], [11.191, 7.632, 4.45], [7.635, 8.413, 10.796], [8.219, 11.563, 13.633], [0.412, 14.578, 7.485], [5.576, 8.946, 4.893], [7.307, 5.496, 7.239], [11.488, 5.735, 6.885], [8.307, 14.735, 3.368], [3.391, 14.916, 15.019], [4.926, 9.555, 8.271], [14.704, 14.512, 14.952], [4.448, 10.555, 13.439], [10.196, 7.129, 10.996], [4.279, 13.961, 9.69], [10.762, 7.045, 0.648], [11.12, 1.424, 0.622], [11.503, 8.622, 8.619], [11.956, 12.551, 8.851], [8.125, 2.699, 6.765], [5.979, 14.564, 1.074], [9.415, 2.949, 9.573], [2.077, 4.024, 3.988], [11.234, 3.663, 13.075], [4.704, 0.734, 4.457], [2.409, 1.991, 1.683], [10.94, 0.128, 9.01], [8.817, 12.012, 7.453], [13.907, 1.672, 11.765], [14.516, 11.687, 0.846], [13.115, 14.585, 6.14], [0.157, 4.452, 7.892]]}}, "run_times": ["melt and quench on the learned potential PET-MAD-S 1.6 (with VASP's single points, to correct its pressure), 6 runs (100 atoms): 3,601 to 6,275 s each on 4 vCPUs (AMD EPYC, Intel Xeon).", "r²SCAN+rVV10 relaxation in VASP, 6 runs (100 atoms): 1,071 to 4,260 s each on 16 vCPUs (AMD EPYC, Intel Xeon).", "a step, with no result, 4 runs: 69 to 152 s each on 16 vCPUs (AMD EPYC, Intel Xeon).", "r²SCAN+rVV10 elastic constants in VASP, 6 runs (100 atoms): 1,348 to 2,783 s each on 16 vCPUs (AMD EPYC, Intel Xeon).", "HSE06 levels in VASP, 4 runs (100 atoms): 230 to 407 s each on 16 vCPUs (AMD EPYC, Intel Xeon).", "r²SCAN optical spectrum in VASP, 4 runs (100 atoms): 455 to 1,159 s each on 16 vCPUs (AMD EPYC, Intel Xeon)."]}